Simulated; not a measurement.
{"formula": "AlN", "space_group": "F-43m", "property": "relaxed structure and ground state", "method": {"name": "rVV10", "program": "VASP 6.6.1", "in_general": "The crystal is relaxed with density functional theory in VASP, a plane-wave PAW code, using rVV10, a nonlocal van der Waals functional, with spin. DFT starts from a learned potential's guess (PET-MAD or PET-OMat) where that lies near the starting structure, and from the starting structure too where the guess goes far. A few collinear magnetic orders are tried wherever a moment survives, and the relaxation keeps the starting symmetry unless such an order lowers it. All this is at 0 K, for perfectly ordered crystals, without zero-point energy, spin–orbit coupling or a Hubbard U. VASP gives the energies, forces and stresses, and our own optimiser moves the atoms and the cell, with the stress corrected for the finite cutoff."}, "values": {"volume_Å3_per_atom": 10.76, "density_g_per_cm3": 3.16, "formation_energy_eV_per_atom": -1.486, "band_gap_eV": 3.44, "least_direct_gap_eV": 3.97, "magnetic_order": "none"}, "structure": {"cell": {"a": 4.416}, "sites": [["Al", "4a", 0, 0, 0], ["N", "4c", 0.25, 0.25, 0.25]], "relaxed_in": "rVV10", "starting_structure": "a calculated one from the Materials Cloud three-dimensional crystals database, as copied in the data set Massive Atomic Diversity", "before_relaxation": {"space_group": "F-43m", "cell": {"a": 4.378}, "sites": [["Al", "4a", 0, 0, 0], ["N", "4c", 0.25, 0.25, 0.25]]}}, "notes_on_the_results": {"notes": ["Relaxed AlN: space group F-43m, 2 atoms in the primitive cell, 10.76 Å³ per atom, 3.16 g/cm³", "Neighbours: Al has 4 N at 1.91 Å [AlN₄ tetrahedron]. N has 4 Al at 1.91 Å. The shortest Al–Al distance is 3.12 Å.", "Formation energy: −1.486 eV per atom, from fcc Al (space group Fm-3m) and N₂ molecules.", "Magnetism: no moments survive from a start with parallel spins.", "Band gap (rVV10): 3.44 eV, indirect, from Γ to X. The least direct gap is 3.97 eV, at Γ."]}, "run_times": {"this_calculation": ["VASP, rVV10 single point, 2 runs (2 atoms): 6 s (6×6×6 k-mesh, spin-polarised, light settings) and 7 s (10×10×10 k-mesh) on 16 vCPUs.", "The learned potential PET-OMat, finite-difference Hessian to precondition DFT's relaxation (2 atoms): 7 s on 4 vCPUs (AMD EPYC).", "VASP, rVV10 relaxation (2 atoms, 6×6×6 k-mesh, 3 steps): 13 s on 16 vCPUs (AMD EPYC).", "VASP, rVV10 single point with band energies (2 atoms, 432 k-points, bands at 120 k-points): 13 s on 16 vCPUs (AMD EPYC).", "Together these used 11 vCPU-minutes."]}}